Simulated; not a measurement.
{"formula": "BaSiN2", "space_group": "Cmce", "property": "Seebeck coefficient against doping and temperature", "of": {"carriers": "holes"}, "method": {"name": "Boltzmann equation at a constant relaxation time, on r²SCAN's bands with spin–orbit coupling", "program": "The DFT code and BoltzTraP2 26.3.1"}, "notes": ["BoltzTraP2 interpolated the bands from 240 k-points that symmetry leaves distinct, and misses further points near the edges by about 3 meV.", "Each mass is that of one parabolic band with as many holes and the same conductivity or Seebeck coefficient.", "The values without an axis are for grains of all orientations side by side.", "While one sign of carrier conducts, the coefficient depends on how the relaxation time changes with energy, and not on its length. The second set of values has scattering in proportion to the density of states, which in doped crystals missed measurements by more, nearly always falling short, and sometimes had the wrong sign.", "Doping only moves the Fermi level in the static crystal's bands, which is crude at 10²¹ per cm³. Phonon drag and polarons are left out, and whether the crystal can be so doped or so heated isn't calculated.", "The remaining notes are on the crystal's structure and ground state.", "The gap in r²SCAN is typically 20 to 30% too narrow, by our tests."], "caution": "Some of these results are doubtful; see the notes after them.", "values": {"net_doping_per_cm3": [1e+18, 1e+19, 1e+20, 1e+21], "seebeck_coefficient_microvolt_per_K": {"300 K": [533, 338, 171, 84], "600 K": [679, 482, 293, 138], "900 K": [751, 553, 357, 178]}, "seebeck_coefficient_with_scattering_by_density_of_states_microvolt_per_K": {"300 K": [452, 257, 83, 22], "600 K": [567, 369, 180, 52], "900 K": [643, 445, 251, 92]}, "seebeck_coefficient_by_axis_microvolt_per_K": {"a": {"300 K": [551, 357, 195, 98], "600 K": [706, 509, 318, 151], "900 K": [768, 570, 373, 186]}, "b": {"300 K": [530, 336, 176, 113], "600 K": [704, 507, 320, 164], "900 K": [773, 575, 380, 194]}, "c": {"300 K": [513, 317, 141, 35], "600 K": [624, 427, 236, 83], "900 K": [700, 502, 307, 142]}}, "conductivity_over_relaxation_time_1e18_per_ohm_m_s": {"300 K": [0.029, 0.28, 2.6, 17], "600 K": [0.02, 0.2, 1.9, 15], "900 K": [0.016, 0.16, 1.5, 13]}, "conductivity_over_relaxation_time_by_axis_1e18_per_ohm_m_s": {"a": {"300 K": [0.042, 0.42, 4.0, 36], "600 K": [0.036, 0.36, 3.6, 33], "900 K": [0.032, 0.32, 3.1, 29]}, "b": {"300 K": [0.0051, 0.05, 0.44, 3.5], "600 K": [0.0039, 0.039, 0.38, 3.5], "900 K": [0.0035, 0.035, 0.34, 3.2]}, "c": {"300 K": [0.039, 0.38, 3.2, 12], "600 K": [0.02, 0.2, 1.8, 9.6], "900 K": [0.012, 0.12, 1.2, 7.9]}}, "fermi_level_below_the_valence_band_top_eV": {"300 K": [-0.09, -0.03, 0.04, 0.16], "600 K": [-0.26, -0.14, -0.02, 0.14], "900 K": [-0.47, -0.29, -0.11, 0.1]}, "conductivity_mass_in_electron_masses": {"300 K": [0.98, 0.99, 1.1, 1.7], "600 K": [1.4, 1.4, 1.5, 1.8], "900 K": [1.8, 1.8, 1.8, 2.1]}, "seebeck_mass_in_electron_masses": {"300 K": [1.4, 1.4, 1.6, 3.0], "600 K": [2.1, 2.1, 2.2, 2.7], "900 K": [2.4, 2.5, 2.5, 2.6]}, "highest_power_factor_over_relaxation_time_1e10_W_per_m_K2_s": {"300 K": 13, "600 K": 29, "900 K": 43}, "doping_at_that_power_factor_per_cm3": {"300 K": 7e+20, "600 K": 9e+20, "900 K": 1e+21}, "seebeck_coefficient_at_that_power_factor_microvolt_per_K": {"300 K": 97, "600 K": 145, "900 K": 178}, "with_a_coefficient_of_at_least_100_microvolt_per_K": {"highest_power_factor_over_relaxation_time_1e10_W_per_m_K2_s": {"300 K": 12}, "doping_at_that_power_factor_per_cm3": {"300 K": 7e+20}, "seebeck_coefficient_at_that_power_factor_microvolt_per_K": {"300 K": 101}}, "gap_of_these_bands_eV": 3.42}, "structure": {"cell": {"a": 5.612, "b": 11.447, "c": 7.594}, "sites": [["Ba", "8f", 0, 0.1639, 0.0639], ["Si", "8f", 0, 0.0487, 0.6402], ["N", "8e", 0.25, 0.4045, 0.25], ["N", "8f", 0, 0.1012, 0.4201]], "relaxed_in": "r²SCAN", "starting_structure": "a measured one from the Crystallography Open Database"}, "ground_state": {"method": "r²SCAN", "program": "dft", "energy_above_hull_meV_per_atom": 0, "magnetic_order": "none"}, "notes_on_the_results": {"notes": ["The bands have a gap of 3.42 eV, against a gap of 3.42 eV without spin–orbit coupling.", "Within 0.3 eV of their top, the valence bands have maxima at the zone-boundary point k = (0, 1, 0) (one valley), at the zone-boundary point k = (0, 0, 0.5) (one valley, shared by 2 bands, 0.12 eV lower) and at Γ (one valley, 0.28 eV lower). Here k is in the reciprocal axes of the conventional cell. Valleys with a barrier of under 15 meV between them count as one.", "The highest power factor is sought among the dopings of 10¹⁷ to 10²¹ per cm³ that give the coefficient the carriers' own sign, and leave the Fermi level within 0.5 eV of the gap. At 900 K it is still rising at one of those limits. At 300 K its coefficient is under 100 μV/K in size, so the carriers' own conduction of heat would leave a poor thermoelectric."], "on_the_method": {"known_error": "In our only tests with gaps over 1 eV in r²SCAN, on three oxides and TiCoSb, whose gaps reach 2.2 eV, it fell short of all 14 measured coefficients, typically by a third."}}, "run_times": {"this_property": ["r²SCAN+SOC single point with band energies, 3 runs (16 atoms, 45 k-points): from 18 s (bands at 37 k-points) to 47 s (bands at 160 k-points) on 16 vCPUs (AMD EPYC), summing to 91 s.", "BoltzTraP2, band interpolation and Boltzmann transport (16 atoms, 15 bands, 240 irreducible k-points): 7 s on 4 vCPUs (AMD EPYC).", "BoltzTraP2, band interpolation and search for valleys (16 atoms, 15 bands, 240 irreducible k-points): 3 s on 4 vCPUs (AMD EPYC).", "Together these used 25 vCPU-minutes."]}}